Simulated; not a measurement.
{"formula": "Tl2SnClF5", "space_group": "I4mm", "property": "Mössbauer parameters", "of": {"nucleus": "119Sn"}, "method": {"name": "r²SCAN+rVV10", "program": "dft", "known_error": "In our tests its isomer shifts missed 27 measured ones by 0.12 mm/s on average, and its splittings were typically a quarter off, and too large for tin(II)."}, "notes": ["The parameters are for atoms at rest. Velocities are for the γ ray of 23.87 keV. The splitting has the sign of eQVzz, for the excited level's tabulated quadrupole moment Q of −132 mb (Stone, IAEA, INDC(NDS)-0833, 2021).", "The isomer shift is against CaSnO₃ or SnO₂, from the density at the nucleus by a straight line that is fitted to the measured shifts of 27 sites. How well it ranks similar crystals hasn't been tested.", "Spin–orbit coupling is left out, which can move the gradients at and beside Tl and Sn. In our tests it moved some heavy elements' by next to nothing, and Bi's in Bi₂Se₃ by over half.", "The remaining notes are on the crystal's structure and ground state.", "Without spin–orbit coupling, the gap in r²SCAN+rVV10 of a halide of Tl or Pb is typically about 10% too narrow.", "With spin–orbit coupling a gap in r²SCAN+rVV10 is usually too narrow, so it needn't be nearer the real one than the gap without."], "caution": "The crystal's structure or ground state is in some doubt; see the notes after the results.", "values": {"sites": {"Sn": {"isomer_shift_mm_per_s": -0.05, "quadrupole_splitting_mm_per_s": 0.07, "Vzz_1e21_V_per_m2": -0.87, "asymmetry": 0, "Vzz_axis": "along c (towards a neighbouring F)"}}}, "structure": {"cell": {"a": 6.462, "c": 8.181}, "sites": [["Tl", "4b", 0, 0.5, 0], ["Sn", "2a", 0, 0, 0.2463], ["Cl", "2a", 0, 0, 0.9527], ["F", "2a", 0, 0, 0.4858], ["F", "8c", 0.2166, 0.2166, 0.2466]], "relaxed_in": "r²SCAN+rVV10", "starting_structure": "a calculated one from the Alexandria database"}, "ground_state": {"method": "r²SCAN+rVV10", "program": "dft", "energy_above_hull_meV_per_atom": 46, "magnetic_order": "none"}, "notes_on_the_results": {"notes": ["By Löwdin's projections, Sn's valence shell holds 0.77 s and 1.37 p electrons, of which the p orbital along the axis of Vzz holds 0.50 electrons, and the two across it 0.43 each on average. These counts move charge from anions to cations, so they compare only between sites with like neighbours, and to about 0.03 electron. In our tests an imbalance of under 0.2 electron followed the gradient poorly. In a few test crystals an s electron was worth about +3.6 mm/s of shift, and a p electron −0.4.", "The remaining notes are on the crystal's structure and ground state.", "The crystal's strongest bonds, judged by their lengths, formed layers before its relaxation, and now form a three-dimensional network."]}, "run_times": {"this_property": ["r²SCAN+rVV10 single point with electric field gradients (9 atoms, 6×6×6 k-mesh): 29 s on 4 vCPUs (Intel Xeon).", "r²SCAN+rVV10 single point (9 atoms, 6×6×6 k-mesh): 28 s on 4 vCPUs (Intel Xeon).", "Together these used 3.8 vCPU-minutes."]}}